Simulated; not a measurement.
{"formula": "Zn2NCl", "space_group": "Pna2_1", "property": "elastic stiffness", "method": {"name": "r²SCAN, from the stresses under small strains with the atoms relaxed, at 0 K", "program": "dft", "known_error": "In our tests of r²SCAN on semiconductors and insulators without moments, the bulk modulus was typically 6% from the measured one (167 crystals), and the shear modulus 4%, mostly too high (57)."}, "notes": ["The remaining notes are on the crystal's structure and ground state.", "The gap in r²SCAN is typically 20 to 30% too narrow, by our tests."], "caution": "Some of these results are doubtful; see the notes after them.", "values": {"bulk_modulus_GPa": null, "shear_modulus_GPa": null, "young_modulus_GPa": null, "poisson_ratio": null, "elastically_stable": null, "elastic_constants_GPa": null, "density_g_per_cm3": 4.44}, "structure": {"cell": {"a": 6.117, "b": 7.412, "c": 5.95}, "sites": [["Zn", "4a", 0.0169, 0.0263, 0], ["Zn", "4a", 0.1096, 0.6671, 0.1895], ["N", "4a", 0.082, 0.1288, 0.7237], ["Cl", "4a", 0.0856, 0.615, 0.733]], "relaxed_in": "r²SCAN", "starting_structure": "a calculated one from the Materials Project"}, "ground_state": {"method": "r²SCAN", "program": "dft", "energy_above_hull_meV_per_atom": 0, "magnetic_order": "none"}, "notes_on_the_results": {"notes": ["A strain of about 1% moves atoms by up to 0.62 Å, too far for the stresses to be taken as linear in it, so there are no reliable elastic constants. The crystal is very soft along that motion, or unstable. Atoms of the site Zn1, counting that element's sites in the structure's order, move furthest, one of them roughly along [1−1−1], under the strain ε₃ = +1%, ε₆ = −1.5% (x along a and y in the plane of a and b).", "A linear fit to the stresses all the same gives, in GPa, C₁₁ = 101, C₁₂ = 24.4, C₁₃ = 20.2, C₂₂ = 39.5, C₂₃ = 6.3, C₃₃ = 48.9, C₄₄ = 22.1, C₅₅ = 16.9, C₆₆ = 32.2 (atoms relaxed under strains of about 1%, x along a and y in the plane of a and b). Hill's mean of those gives a bulk modulus of 28.6 GPa and a shear modulus of 22.2 GPa. These numbers may be far off, and don't count as results."]}, "run_times": {"this_property": ["r²SCAN relaxation in a fixed cell for the elastic constants, 6 runs (16 atoms, 72 k-points): from 44 s (5 steps) to 3.3 min (17 steps) on 4 vCPUs, summing to 8.6 min."]}}